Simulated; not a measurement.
{"formula": "CaO", "space_group": "Fm-3m", "property": "the optical frequencies, with the atoms that move in each", "method": {"name": "lattice dynamics at Γ, starting from the crystal as relaxed in PBEsol", "program": "our DFT code", "run_in": "PBEsol", "as_run": ["Our DFT code calculated the vibrations at Γ by perturbation theory in PBEsol, for the relaxed crystal."], "in_general": "The harmonic frequencies at the zone centre of the primitive cell are calculated in the ground state's own method and magnetic order, for a metal or an insulator. They leave out the longitudinal shift, anharmonicity and the rest of the zone, so they can't show that a crystal is stable. Against 15 or more crystals' measurements, r²SCAN's and HSE06's highest frequency was typically 2 or 3% off, more if soft. Our DFT code gives the force constants, or VASP the forces on displaced atoms, from which our own scripts take them. The scripts impose the crystal's symmetry and the acoustic sum rule, and find the modes."}, "notes": ["Our DFT code calculated the vibrations at Γ by perturbation theory in PBEsol, for the relaxed crystal."], "values": {"lowest_optical_vibration_at_Γ_in_cm⁻¹": 273, "highest_vibration_at_Γ_without_the_longitudinal_shift_in_cm⁻¹": 273}, "structure": {"cell": {"a": 4.767}, "sites": [["Ca", "4a", 0, 0, 0], ["O", "4b", 0.5, 0.5, 0.5]], "relaxed_in": "PBEsol", "starting_structure": "a measured one from the Crystallography Open Database"}, "notes_on_the_results": {"notes": ["Optical vibrations at Γ in cm⁻¹: 273 (×3). Its kinetic energy is 71% O and 29% Ca. In a polar crystal these are the transverse frequencies.", "Each element's frequency in cm⁻¹, if one of its atoms moved in every primitive cell, all in step, with the other atoms held, as a root mean square over sites and directions: Ca 146 and O 231. That leaves out the forces between an atom and its own copies, the nearest 3.4 Å away, so an atom that moved alone could be far faster. The root mean square of all the frequencies at Γ, with the three acoustic ones as zero, is 193 cm⁻¹."]}, "run_times": {"this_calculation": ["Our DFT code, PBEsol DFPT Γ-point phonons with their ground state (2 atoms, 7×7×7 k-mesh): 4 s on 4 vCPUs (Intel Xeon)."]}}